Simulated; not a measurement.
{"formula": "Ta5Nb4Pd", "space_group": "P4/mmm", "property": "orbital make-up of the electronic states", "method": {"name": "r²SCAN, with Löwdin's projections of the states", "program": "our DFT code", "known_error": "In our tests on 61 crystals, our DFT code and VASP agreed within 0.05 eV on a centre and 1 point on a share nine times in ten, but another choice of orbitals often changes a share by 10 to 60% of itself, and typically moves a centre by 0.1 eV, or by 0.3 for an early metal's d and 0.7 for a metal's p."}, "notes": ["Our DFT code projects the states on free atoms' orbitals, made orthogonal by Löwdin's method, and our own script averages over energy, so counts and shares are approximate.", "A shell's centre is the mean energy of the middle 80% of its filled states, over all its element's atoms, and its marks are the means around their 10% and 90% points. Its count includes its share of the bonds, so a formally empty shell has one too.", "Energies are from the Fermi level, and states are counted down to −12 eV, or −17 for Ta 5d and Nb 4d. A shell may have gaps between its marks, so its centre is a mean and needn't be a level. Weight in a distant band can pull a mark far out, and the centre too.", "Densities of states are of both spins, and are converged to about 5%, except beside narrow peaks and in dips. Those at the Fermi level are averaged over about 0.1 eV, so beside a steep edge they take in its tail.", "The rest of the states lies in shells that aren't named, such as most elements' outer s, or in no orbital, as between the atoms. Most metals' empty p shells aren't projected on, so their neighbours' counts and shares take in part of that weight.", "These states are calculated without spin–orbit coupling, which would split Ta 5d."], "values": {"filled_shells": {"Ta 5d": {"electrons_per_atom": 3.9, "centre_eV": -1.83, "lower_mark_eV": -4.1, "upper_mark_eV": -0.3}, "Nb 4d": {"electrons_per_atom": 4.3, "centre_eV": -1.77, "lower_mark_eV": -3.7, "upper_mark_eV": -0.4}, "Pd 4d": {"electrons_per_atom": 9.1, "centre_eV": -4.09, "lower_mark_eV": -5.2, "upper_mark_eV": -2.0}}, "states_at_the_fermi_level_per_eV_per_atom": 1.03, "mean_states_per_eV_per_atom_in_ranges_from_the_fermi_level": {"−1.5 to 0 eV": 1.28, "−0.3 to 0 eV": 1.25, "0 to 0.3 eV": 0.89, "0 to 1.5 eV": 0.72}, "shares_at_the_fermi_level_percent": {"Ta 5d": 44, "Nb 4d": 37, "Pd 4d": 3, "the rest": 16}, "states_at_the_fermi_level_per_eV_per_atom_of_its_element": {"Ta 5d": 0.91, "Nb 4d": 0.94, "Pd 4d": 0.3}}, "structure": {"cell": {"a": 3.303, "c": 16.223}, "sites": [["Ta", "1a", 0, 0, 0], ["Ta", "2g", 0, 0, 0.2055], ["Ta", "2g", 0, 0, 0.4013], ["Nb", "2h", 0.5, 0.5, 0.101], ["Nb", "2h", 0.5, 0.5, 0.3051], ["Pd", "1d", 0.5, 0.5, 0.5]], "relaxed_in": "r²SCAN", "starting_structure": "a calculated one from the Alexandria database"}, "ground_state": {"method": "r²SCAN", "program": "our DFT code", "energy_above_hull_meV_per_atom": 47, "magnetic_order": "none"}, "notes_on_the_results": {"notes": ["Within 1.5 eV of the Fermi level the density of states, per eV and atom and averaged over about 0.1 eV, is highest (1.45) at the lower end of that range. Within 1.5 eV of the Fermi level it is lowest (0.37) at the upper end of that range."]}, "run_times": {"this_property": ["Our DFT code, r²SCAN single point with density of states (10 atoms, 363 k-points, 1,600-point k-mesh for the density of states): 19 s on 16 vCPUs (AMD EPYC)."]}}